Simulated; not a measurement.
{"series": "Sb adatoms at steps of Ti", "what_changes": "the step", "about": "These values are gathered from the members' own records, and the series may have further members that aren't given here. A pair of members is compared in the methods that have both. The methods disagree on it if two put it in opposite orders, each by more than any stated margin, and it's otherwise too close to tell if one is within that margin. Signs are counted likewise. A percentage is null where the mean size is within the margin. Agreement between methods doesn't show that they're right.", "quantities": [{"quantity": "barrier for hopping along the step's foot, in eV", "methods_and_checks": ["Plane-wave PAW in the DFT code. Sites and paths were searched on a learned potential that was corrected to each member's first method, and were converged in every semilocal one, while any hybrid's values are single points. The steps lie only four to six rows apart, and wider terraces weren't tried. That, the slab's thinness and its k-mesh can each move a small value by a large part of itself. A barrier for hopping is the highest saddle on the lowest route that was found from the adatom's lowest site to a copy of it, less that site's energy. Against 5 measured barriers along steps, r²SCAN+rVV10's median error is 35% (0.27 eV), and against 10 measured Ehrlich–Schwoebel barriers it is 0.15 eV (120% of their mean size), with 0.68 eV the worst. PBEsol's are 39% and 136%, and RPBE's 30% and 98%. Always guessing the median measured value would err by 18% and 0.05 eV (44%), so both miss our marks. It was noticed afterwards that one measured descent probably counts from a trap at the step's brink. Counted so, r²SCAN+rVV10's median error falls to 0.10 eV (85%), which still misses. Real steps have kinks, at which descent can be easier."], "members": [{"member": "a B step (with a triangular microfacet) of Ti(0001)", "note": "Its own record lists a doubt.", "PBEsol": 0.194, "RPBE": 0.264}, {"member": "an A step (with a square microfacet) of Ti(0001)", "PBEsol": 0.255, "r²SCAN+rVV10": 0.281, "RPBE": 0.231}], "agreement": {"margin": 0.02, "all methods": {"on_each_member's_sign": {"agree": 2, "disagree": 0}, "on_each_pair's_order": {"agree": 0, "disagree": 1}}, "RPBE against PBEsol": {"on_each_member's_sign": {"agree": 2, "disagree": 0}, "on_each_pair's_order": {"agree": 0, "disagree": 1}, "mean_difference": 0.023, "mean_absolute_difference_as_percent_of_the_mean_size": 20.9, "mean_absolute_difference_in_changes_between_members_as_percent_of_their_mean_size": 154.1}}}, {"quantity": "Ehrlich–Schwoebel barrier, by a hop, in eV", "methods_and_checks": ["Plane-wave PAW in the DFT code. Sites and paths were searched on a learned potential that was corrected to each member's first method, and were converged in every semilocal one, while any hybrid's values are single points. The steps lie only four to six rows apart, and wider terraces weren't tried. That, the slab's thinness and its k-mesh can each move a small value by a large part of itself. An Ehrlich–Schwoebel barrier is the descent's saddle less that of the terrace's hop. Against 5 measured barriers along steps, r²SCAN+rVV10's median error is 35% (0.27 eV), and against 10 measured Ehrlich–Schwoebel barriers it is 0.15 eV (120% of their mean size), with 0.68 eV the worst. PBEsol's are 39% and 136%, and RPBE's 30% and 98%. Always guessing the median measured value would err by 18% and 0.05 eV (44%), so both miss our marks. It was noticed afterwards that one measured descent probably counts from a trap at the step's brink. Counted so, r²SCAN+rVV10's median error falls to 0.10 eV (85%), which still misses. Real steps have kinks, at which descent can be easier."], "members": [{"member": "a B step (with a triangular microfacet) of Ti(0001)", "note": "Its own record lists a doubt.", "r²SCAN+rVV10": 0.72, "RPBE": 0.78}, {"member": "an A step (with a square microfacet) of Ti(0001)", "PBEsol": 1.034, "r²SCAN+rVV10": 0.922, "RPBE": 0.838}], "agreement": {"margin": 0.02, "all methods": {"on_each_member's_sign": {"agree": 2, "disagree": 0}, "on_each_pair's_order": {"agree": 1, "disagree": 0}}, "RPBE against r²SCAN+rVV10": {"on_each_member's_sign": {"agree": 2, "disagree": 0}, "on_each_pair's_order": {"agree": 1, "disagree": 0}, "mean_difference": -0.012, "mean_absolute_difference_as_percent_of_the_mean_size": 8.8, "mean_absolute_difference_in_changes_between_members_as_percent_of_their_mean_size": 71.3}}}, {"quantity": "Ehrlich–Schwoebel barrier, by exchange, in eV", "methods_and_checks": ["Plane-wave PAW in the DFT code. Sites and paths were searched on a learned potential that was corrected to each member's first method, and were converged in every semilocal one, while any hybrid's values are single points. The steps lie only four to six rows apart, and wider terraces weren't tried. That, the slab's thinness and its k-mesh can each move a small value by a large part of itself. An Ehrlich–Schwoebel barrier is the descent's saddle less that of the terrace's hop. Against 5 measured barriers along steps, r²SCAN+rVV10's median error is 35% (0.27 eV), and against 10 measured Ehrlich–Schwoebel barriers it is 0.15 eV (120% of their mean size), with 0.68 eV the worst. PBEsol's are 39% and 136%, and RPBE's 30% and 98%. Always guessing the median measured value would err by 18% and 0.05 eV (44%), so both miss our marks. It was noticed afterwards that one measured descent probably counts from a trap at the step's brink. Counted so, r²SCAN+rVV10's median error falls to 0.10 eV (85%), which still misses. Real steps have kinks, at which descent can be easier."], "members": [{"member": "a B step (with a triangular microfacet) of Ti(0001)", "note": "Its own record lists a doubt.", "PBEsol": -0.061, "r²SCAN+rVV10": -0.122, "RPBE": -0.045}, {"member": "an A step (with a square microfacet) of Ti(0001)", "PBEsol": -0.02, "r²SCAN+rVV10": -0.114, "RPBE": 0.09}], "agreement": {"margin": 0.02, "all methods": {"on_each_member's_sign": {"agree": 1, "disagree": 1}, "on_each_pair's_order": {"agree": 0, "disagree": 0, "too_close_to_tell": 1}}, "r²SCAN+rVV10 against PBEsol": {"on_each_member's_sign": {"agree": 1, "disagree": 0, "too_close_to_tell": 1}, "on_each_pair's_order": {"agree": 0, "disagree": 0, "too_close_to_tell": 1}, "mean_difference": -0.0775, "mean_absolute_difference_as_percent_of_the_mean_size": 191.4, "mean_absolute_difference_in_changes_between_members_as_percent_of_their_mean_size": 80.5}, "RPBE against PBEsol": {"on_each_member's_sign": {"agree": 1, "disagree": 0, "too_close_to_tell": 1}, "on_each_pair's_order": {"agree": 1, "disagree": 0}, "mean_difference": 0.063, "mean_absolute_difference_as_percent_of_the_mean_size": 155.6, "mean_absolute_difference_in_changes_between_members_as_percent_of_their_mean_size": 229.3}}}, {"quantity": "energy at the step's foot, from the terrace, in eV", "methods_and_checks": ["Plane-wave PAW in the DFT code. Sites and paths were searched on a learned potential that was corrected to each member's first method, and were converged in every semilocal one, while any hybrid's values are single points. The steps lie only four to six rows apart, and wider terraces weren't tried. That, the slab's thinness and its k-mesh can each move a small value by a large part of itself. It is negative where the step's foot binds the adatom more strongly than the terrace does. It wasn't checked against measurements."], "members": [{"member": "a B step (with a triangular microfacet) of Ti(0001)", "note": "Its own record lists a doubt.", "PBEsol": -0.587, "r²SCAN+rVV10": -0.727, "RPBE": -0.563}, {"member": "an A step (with a square microfacet) of Ti(0001)", "PBEsol": -0.616, "r²SCAN+rVV10": -0.747, "RPBE": -0.576}], "agreement": {"margin": 0.02, "all methods": {"on_each_member's_sign": {"agree": 2, "disagree": 0}, "on_each_pair's_order": {"agree": 0, "disagree": 0, "too_close_to_tell": 1}}, "r²SCAN+rVV10 against PBEsol": {"on_each_member's_sign": {"agree": 2, "disagree": 0}, "on_each_pair's_order": {"agree": 0, "disagree": 0, "too_close_to_tell": 1}, "mean_difference": -0.136, "mean_absolute_difference_as_percent_of_the_mean_size": 22.5, "mean_absolute_difference_in_changes_between_members_as_percent_of_their_mean_size": 31.0}, "RPBE against PBEsol": {"on_each_member's_sign": {"agree": 2, "disagree": 0}, "on_each_pair's_order": {"agree": 0, "disagree": 0, "too_close_to_tell": 1}, "mean_difference": 0.032, "mean_absolute_difference_as_percent_of_the_mean_size": 5.3, "mean_absolute_difference_in_changes_between_members_as_percent_of_their_mean_size": 55.2}}}, {"quantity": "adsorption energy at the step's foot, in eV", "methods_and_checks": ["Plane-wave PAW in the DFT code. Sites and paths were searched on a learned potential that was corrected to each member's first method, and were converged in every semilocal one, while any hybrid's values are single points. The steps lie only four to six rows apart, and wider terraces weren't tried. That, the slab's thinness and its k-mesh can each move a small value by a large part of itself. An adsorption energy is from the clean slab and the free atom, and is negative where the atom binds. Against 26 measured adsorption energies of metal atoms, nearly all on metals, r²SCAN+rVV10's median error is 26% (0.53 eV; always guessing the measured median gives 15%), and it binds too strongly in 21. That misses our mark of 10%."], "members": [{"member": "a B step (with a triangular microfacet) of Ti(0001)", "note": "Its own record lists a doubt.", "PBEsol": -5.47, "r²SCAN+rVV10": -5.292, "RPBE": -4.529}, {"member": "an A step (with a square microfacet) of Ti(0001)", "PBEsol": -5.463, "r²SCAN+rVV10": -5.326, "RPBE": -4.538}], "agreement": {"margin": 0.02, "all methods": {"on_each_member's_sign": {"agree": 2, "disagree": 0}, "on_each_pair's_order": {"agree": 0, "disagree": 0, "too_close_to_tell": 1}}, "r²SCAN+rVV10 against PBEsol": {"on_each_member's_sign": {"agree": 2, "disagree": 0}, "on_each_pair's_order": {"agree": 0, "disagree": 0, "too_close_to_tell": 1}, "mean_difference": 0.158, "mean_absolute_difference_as_percent_of_the_mean_size": 2.9, "mean_absolute_difference_in_changes_between_members_as_percent_of_their_mean_size": null}, "RPBE against PBEsol": {"on_each_member's_sign": {"agree": 2, "disagree": 0}, "on_each_pair's_order": {"agree": 0, "disagree": 0, "too_close_to_tell": 1}, "mean_difference": 0.933, "mean_absolute_difference_as_percent_of_the_mean_size": 17.1, "mean_absolute_difference_in_changes_between_members_as_percent_of_their_mean_size": null}}}]}